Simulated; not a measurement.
{"formula": "C16H28Cu4I4N4O2S2", "space_group": "P-1", "property": "spin–orbit splittings at the band edges", "method": {"name": "r²SCAN with spin–orbit coupling", "program": "dft", "known_error": "In our tests on 11 semiconductors with no atom heavier than tellurium, r²SCAN's split-off energies were typically 5% under the measured ones (in Carrier and Wei, arXiv:cond-mat/0403409), while its gaps are usually too narrow, and its spin splittings have had only one test against measurement (Sakano et al., arXiv:1205.3005)."}, "notes": ["The bands, and so the gap, were made self-consistent with spin–orbit coupling, with no atom moved.", "The crystal has an inversion, which with time reversal keeps every level twofold, so no band's spins are split.", "Coordinates of k are in the reciprocal axes of the conventional cell.", "The remaining notes are on the crystal's structure and ground state.", "r²SCAN binds monovalent Cu in halides too weakly against divalent Cu and the metal, by 0.3 to 0.5 eV for each Cu atom in our tests against measurement. So it makes the real CuCl, CuBr and CuI unstable, and halides with less Cu too stable.", "r²SCAN+rVV10 puts Cu's and Ag's filled d levels too high, so such a compound's gap is typically 0.6 to 1.1 eV too narrow, and can close."], "values": {"r²SCAN_gap_without_the_coupling_eV": 3.15, "r²SCAN_gap_with_the_coupling_eV": 3.09, "valence_top_at": "zone-boundary point k = (0, 0, 0.5)", "conduction_bottom_at": "near k = (0.08, −0.17, 0)", "valence_spin_splitting_meV": 0, "valence_spin_splitting_coefficient_α_eV_Å": 0, "conduction_spin_splitting_meV": 0, "conduction_spin_splitting_coefficient_α_eV_Å": 0}, "structure": {"cell": {"a": 7.206, "b": 9.022, "c": 12.456, "alpha": 112.58, "beta": 94.94, "gamma": 103.4}, "sites": [["N", "2i", 0.0323, 0.3667, 0.0237], ["N", "2i", 0.4596, 0.9115, 0.8008], ["H", "2i", 0.0061, 0.3229, 0.8448], ["H", "2i", 0.0622, 0.86, 0.7441], ["H", "2i", 0.0814, 0.4224, 0.26], ["H", "2i", 0.0582, 0.0221, 0.4042], ["H", "2i", 0.1168, 0.0644, 0.1766], ["H", "2i", 0.1963, 0.7883, 0.1164], ["H", "2i", 0.2614, 0.9746, 0.3377], ["H", "2i", 0.2612, 0.5516, 0.1596], ["H", "2i", 0.2681, 0.3545, 0.1932], ["H", "2i", 0.2813, 0.5275, 0.0134], ["H", "2i", 0.2826, 0.1396, 0.9923], ["H", "2i", 0.2976, 0.1036, 0.4923], ["H", "2i", 0.3896, 0.2642, 0.9187], ["H", "2i", 0.4631, 0.7564, 0.9673], ["Cu", "2i", 0.1507, 0.4455, 0.5236], ["Cu", "2i", 0.4425, 0.7039, 0.6671], ["C", "2i", 0.0103, 0.7401, 0.9232], ["C", "2i", 0.086, 0.6686, 0.0887], ["C", "2i", 0.0842, 0.1747, 0.239], ["C", "2i", 0.1142, 0.3128, 0.1962], ["C", "2i", 0.1798, 0.5287, 0.0743], ["C", "2i", 0.2126, 0.0683, 0.4051], ["C", "2i", 0.4117, 0.1798, 0.9592], ["C", "2i", 0.4413, 0.0319, 0.872], ["O", "2i", 0.1423, 0.8726, 0.9705], ["S", "2i", 0.2545, 0.2554, 0.379], ["I", "2i", 0.2191, 0.7229, 0.4953], ["I", "2i", 0.319, 0.4522, 0.7234]], "relaxed_in": "r²SCAN+rVV10", "starting_structure": "a measured one from the Crystallography Open Database"}, "ground_state": {"method": "r²SCAN+rVV10", "program": "dft", "energy_above_hull_meV_per_atom": 180, "magnetic_order": "none"}, "notes_on_the_results": {"notes": ["Without the coupling, the valence edge at the zone-boundary point k = (0, 0, 0.5) has three levels within 285 meV. With it, the second pair of levels there lies 114 meV lower than the first, and the third 343 meV lower. The closest fit to one threefold level has a split-off energy of 162 meV. That doesn't count as a value, since without the coupling another level lies only 229 meV beyond them, and may be among those pairs.", "Without the coupling, the conduction edge isn't a threefold level that lies clear of the other bands, so it gets no split-off energy."]}, "run_times": {"this_property": ["r²SCAN single point, 2 runs (60 atoms): 10 s (18 k-points) and 39 s (60 k-points) on 16 vCPUs (AMD EPYC).", "r²SCAN single point with band energies, 3 runs (60 atoms, 18 k-points): from 11 s (bands at 15 k-points) to 53 s (bands at 95 k-points) on 16 vCPUs (AMD EPYC), summing to 88 s.", "r²SCAN+SOC single point with band energies (60 atoms, 18 k-points, with a search for the band edges over many further k-points): 47 s on 16 vCPUs (AMD EPYC).", "Together these used 49 vCPU-minutes."]}}